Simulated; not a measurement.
{"formula": "CaAsO3", "space_group": "P-1", "property": "surface energy and band edges", "of": {"face": "(1 0 0)", "termination": "2 O, with O at 0.48 Å beneath it as cut"}, "method": {"name": "r²SCAN on a slab, with HSE06 for the band edges that are marked so", "program": "dft", "known_error": "In our tests on ten faces, ionisation energies were on average 0.4 eV off in HSE06 and 0.8 in r²SCAN, and up to 1.1 and 1.7 too low (MgO), and seven faces' affinities 0.3 and 0.4 eV off on average, and up to 0.9 and 1.2; the surface energy is untested."}, "notes": ["The cut breaks 8.7 Ca–O (2.32 to 2.40 Å) bonds per nm², for the two new faces together.", "The slab is bare and stoichiometric. A learned potential (PET-OMat) chose its cut and starting positions, from which r²SCAN relaxed it, with its middle held. A reconstruction may have been missed.", "The remaining notes are on the crystal's structure and ground state.", "The gap in r²SCAN is typically 20 to 30% too narrow, by our tests."], "values": {"surface_energy_J_per_m2": 0.42, "ionisation_energy_eV": 6.44, "electron_affinity_eV": 2.03, "ionisation_energy_hse06_eV": 7.01, "electron_affinity_hse06_eV": 1.64, "gap_at_face_eV": 4.41, "tensile_surface_stress_averaged_over_directions_N_per_m": 0.8, "outer_atoms_move_out_from_slab_middle_A": {"O": -0.09}}, "structure": {"cell": {"a": 6.812, "b": 6.866, "c": 6.742, "alpha": 94.02, "beta": 109.9, "gamma": 99.83}, "sites": [["Ca", "2i", 0.2476, 0.3464, 0.3092], ["Ca", "2i", 0.2501, 0.8794, 0.5956], ["As", "2i", 0.2764, 0.3659, 0.7922], ["As", "2i", 0.2823, 0.8298, 0.1296], ["O", "2i", 0.1176, 0.8189, 0.8787], ["O", "2i", 0.1187, 0.201, 0.5649], ["O", "2i", 0.1945, 0.6601, 0.2623], ["O", "2i", 0.3489, 0.0471, 0.2938], ["O", "2i", 0.3962, 0.5377, 0.6701], ["O", "2i", 0.4698, 0.1887, 0.8778]], "relaxed_in": "r²SCAN", "starting_structure": "a guess, made by putting other elements into another crystal's structure, and relaxing or resizing it with learned potentials", "slab": {"atoms": 60, "thickness_A": 18.8, "surface_cell": {"a": 6.74, "b": 6.87, "gamma": 86.0}}}, "ground_state": {"method": "r²SCAN", "program": "dft", "energy_above_hull_meV_per_atom": 0, "magnetic_order": "none"}, "run_times": {"this_property": ["The learned potential PET-OMat, first guess at the structure, which DFT may not use (20 atoms): 11 s on 4 vCPUs (Intel Xeon).", "The learned potential PET-OMat, screening and relaxations of candidate slabs, 3 runs (at most 128 atoms): from 2.8 min (1 face) to 17 min (17 faces) on 16 vCPUs (AMD EPYC), summing to 23 min.", "r²SCAN relaxation in a fixed cell, 8 runs (9 k-points, cell with vacuum): from 31 s (40 atoms, 7 steps) to 75 s (60 atoms, 10 steps) on 16 vCPUs, summing to 6.0 min.", "r²SCAN single point, 8 runs (9 k-points, cell with vacuum): from 9 s (40 atoms) to 35 s (60 atoms) on 16 vCPUs, summing to 2.5 min.", "r²SCAN single point, 7 runs: from 19 s (20 atoms, 36 k-points) to 47 s (40 atoms, 4 k-points, cell with vacuum) on 4 vCPUs (Intel Xeon), summing to 3.9 min.", "r²SCAN single point with band energies, 4 runs (60 atoms, 9 k-points, bands at 20 k-points, cell with vacuum): 41 to 59 s each on 16 vCPUs, summing to 3.5 min.", "r²SCAN single point with band energies, 2 runs (20 atoms, bands at 1 k-point): 15 s (18 k-points) and 18 s (3×3×3 k-mesh) on 4 vCPUs (Intel Xeon).", "HSE06 single point with band energies (20 atoms, 18 k-points, bands at 3 k-points): 26 s on 16 vCPUs (Intel Xeon).", "HSE06 single point, 4 runs (40 atoms, 4 k-points, cell with vacuum): 28 to 46 s each on 16 vCPUs, summing to 2.5 min.", "Together these used 10 vCPU-hours.", "These runs were for 4 cuts of its faces together."]}}